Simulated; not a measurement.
{"formula": "Bi12O16(AsO4)", "space_group": "I23", "property": "electric field gradients and quadrupole couplings", "method": {"name": "r²SCAN", "program": "dft", "known_error": "In our tests on 74 crystals, 83 quadrupole couplings of various elements lay typically 10% from the measured ones, and within 25% four times in five, though small ones can be far off."}, "notes": ["The gradients are for atoms at rest. Vzz is the tensor's principal value of largest size. A coupling is the size of eQVzz/h, for the isotope's tabulated quadrupole moment Q (Stone, IAEA, INDC(NDS)-0833, 2021, and for Bi arXiv:2503.19488). A site's number counts its element's sites in the structure's order. The gradients are calculated with harder PAW data than usual, which can change the gradients at elements other than Bi by about a tenth.", "Spin–orbit coupling is left out, which can move the gradients at and beside Bi. In our tests it moved some heavy elements' by next to nothing, and Bi's in Bi₂Se₃ by over half."], "caution": "Some of these results are doubtful; see the notes after them.", "structure": {"cell": {"a": 10.271}, "sites": [["Bi", "24f", 0.0235, 0.1762, 0.3244], ["As", "2a", 0, 0, 0], ["O", "8c", 0.1982, 0.1982, 0.1982], ["O", "8c", 0.4044, 0.4044, 0.4044], ["O", "24f", 0.0086, 0.3662, 0.7472]], "relaxed_in": "r²SCAN", "starting_structure": "a calculated one from the Materials Project"}, "values": {"sites": {"Bi": {"Vzz_1e21_V_per_m2": -57.8, "asymmetry": 0.27, "Vzz_axis": "at 27° to its shortest bond (to O)", "isotope": "209Bi", "quadrupole_coupling_size_MHz": 589, "highest_NQR_line_MHz": 97.6}, "As": {"Vzz_1e21_V_per_m2": 0.0}, "O1": {"Vzz_1e21_V_per_m2": -6.38, "asymmetry": 0.0, "isotope": "17O", "quadrupole_coupling_size_MHz": 3.95, "highest_NQR_line_MHz": 1.19}, "O2": {"Vzz_1e21_V_per_m2": 11.6, "asymmetry": 0.0, "isotope": "17O", "quadrupole_coupling_size_MHz": 7.18, "highest_NQR_line_MHz": 2.16}, "O3": {"Vzz_1e21_V_per_m2": 5.7, "asymmetry": 0.9, "isotope": "17O", "quadrupole_coupling_size_MHz": 3.53, "highest_NQR_line_MHz": 0.949}}}, "ground_state": {"method": "r²SCAN", "program": "dft", "energy_above_hull_meV_per_atom": 20, "magnetic_order": "none"}, "notes_on_the_results": {"notes": ["By Löwdin's projections, Bi's p orbital along the axis of Vzz holds 0.71 electrons, and the two across it 0.53 each on average. These counts move charge from anions to cations, so they compare only between sites with like neighbours, and to about 0.03 electron. In our tests an imbalance of under 0.2 electron followed the gradient poorly.", "At O1, O2 and O3, a coarser mesh of k-points may change the gradient by up to a quarter, or by 0.04 × 10²¹ V/m² where it is small.", "Where the asymmetry is near 1, Vzz's sign and axis say little.", "The remaining notes are on the crystal's structure and ground state.", "The ground state's Fermi level lies about 0.3 eV above a gap of about 3.0 eV, with 1 electron between them for every 33 atoms. A functional without exact exchange, or a high symmetry, can spread out a carrier that the real crystal traps."]}, "run_times": {"this_property": ["r²SCAN single point with electric field gradients, 2 runs (33 atoms, 800 eV cutoff): 46 s (5×5×5 k-mesh) and 83 s (6×6×6 k-mesh) on 16 vCPUs (Intel Xeon).", "r²SCAN single point (33 atoms, 6×6×6 k-mesh): 43 s on 16 vCPUs (Intel Xeon).", "Together these used 46 vCPU-minutes."]}}